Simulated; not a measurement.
{"formula": "Ag2PtBr6", "space_group": "R-3", "property": "Bader charges", "method": {"name": "r²SCAN+rVV10, with Bader's analysis of the density", "program": "our DFT code", "known_error": "In our tests on over 100 crystals, our DFT code's and VASP's mean charges of an element differed by 0.01 e in the median, and by about 0.3 e at most, in perchlorates, where our DFT code's match a calculation with all the electrons."}, "notes": ["A Bader charge is not an oxidation state: in a salt it's usually smaller, and in an alloy it also counts how the atoms share the space.", "Our own script averages the atoms' charges, and gives any maximum of the density on a bond between two like atoms of a non-metal or metalloid to those atoms.", "The values leave out spin–orbit coupling.", "The remaining notes are on the crystal's structure and ground state.", "r²SCAN+rVV10 puts Cu's and Ag's filled d levels too high, so such a compound's gap is typically 1 to 2 eV too narrow, and can close."], "structure": {"cell": {"a": 6.852, "c": 17.29}, "sites": [["Ag", "6c", 0, 0, 0.301], ["Pt", "3a", 0, 0, 0], ["Br", "18f", 0.0348, 0.3115, 0.0834]], "relaxed_in": "r²SCAN+rVV10", "starting_structure": "a calculated one, made by putting other elements into a structure from the Materials Project or the Crystallography Open Database and relaxing it with the learned potential PET-OMat"}, "values": {"mean_charges_e": {"Ag": 0.53, "Pt": 0.65, "Br": -0.28}, "mean_basin_volumes_Å3": {"Ag": 20.7, "Pt": 16.1, "Br": 29.5}}, "ground_state": {"method": "r²SCAN+rVV10", "program": "our DFT code", "energy_above_hull_meV_per_atom": 0, "magnetic_order": "none"}, "run_times": {"this_property": ["Our DFT code, r²SCAN+rVV10 single point with Bader charges (9 atoms, 196 k-points): 36 s on 4 vCPUs (Intel Xeon)."]}}